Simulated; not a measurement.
{"formula": "Ca5Co2N6", "space_group": "C2/c", "property": "electric field gradients and quadrupole couplings", "method": {"name": "r²SCAN", "program": "dft", "known_error": "In our tests on 74 crystals, none a known magnet or with a U, 83 quadrupole couplings lay typically 10% from the measured ones, but small ones can be far off, and in four salts with nearly degenerate d orbitals Fe's Mössbauer splittings were mostly 1.6 to 3 times too large."}, "notes": ["The gradients are for atoms at rest. Vzz is the tensor's principal value of largest size. A coupling is the size of eQVzz/h, for the isotope's tabulated quadrupole moment Q (Stone, IAEA, INDC(NDS)-0833, 2021). A site's number counts its element's sites in the structure's order.", "The gradients are those of the magnetic state, whose order, uneven filling of the orbitals or slight distortion can give a site a gradient or an asymmetry that the structure's symmetry forbids. Where it makes a site's atoms differ, the largest is given. An NQR line leaves out the hyperfine field of that order, which would split it.", "The remaining notes are on the crystal's structure and ground state.", "r²SCAN can choose the wrong magnetic order, or give one to a crystal that really has none."], "caution": "Some of these results are doubtful; see the notes after them.", "values": {"sites": {"Ca1": {"Vzz_1e21_V_per_m2": -3.6, "asymmetry": 0.84, "isotope": "43Ca", "quadrupole_coupling_size_MHz": 3.55, "highest_NQR_line_MHz": 0.703}, "Ca2": {"Vzz_1e21_V_per_m2": -4.5, "asymmetry": 0.92, "isotope": "43Ca", "quadrupole_coupling_size_MHz": 4.44, "highest_NQR_line_MHz": 0.864}, "Ca3": {"Vzz_1e21_V_per_m2": 4.97, "asymmetry": 0.37, "isotope": "43Ca", "quadrupole_coupling_size_MHz": 4.91, "highest_NQR_line_MHz": 1.04}, "Co": {"Vzz_1e21_V_per_m2": 4.91, "asymmetry": 0.71, "Vzz_axis": "at 88° to its shortest bond (to N)", "isotope": "59Co", "quadrupole_coupling_size_MHz": 49.9, "highest_NQR_line_MHz": 10.1}, "N1": {"Vzz_1e21_V_per_m2": -0.78, "asymmetry": 0.6, "isotope": "14N", "quadrupole_coupling_size_MHz": 0.384, "highest_NQR_line_MHz": 0.345}, "N2": {"Vzz_1e21_V_per_m2": 0.84, "asymmetry": 0.49, "isotope": "14N", "quadrupole_coupling_size_MHz": 0.415, "highest_NQR_line_MHz": 0.363}, "N3": {"Vzz_1e21_V_per_m2": -3.71, "asymmetry": 0.34, "isotope": "14N", "quadrupole_coupling_size_MHz": 1.84, "highest_NQR_line_MHz": 1.53}}}, "structure": {"cell": {"a": 9.979, "b": 6.065, "c": 12.632, "beta": 102.53}, "sites": [["Ca", "4e", 0, 0.133, 0.25], ["Ca", "8f", 0.0672, 0.2418, 1.0007], ["Ca", "8f", 0.158, 0.3928, 0.7247], ["Co", "8f", 0.2233, 0.3693, 0.427], ["N", "8f", 0.049, 0.4624, 0.3719], ["N", "8f", 0.1427, 0.0337, 0.6451], ["N", "8f", 0.2214, 0.0556, 0.4269]], "relaxed_in": "r²SCAN", "starting_structure": "a calculated one from the Materials Project"}, "ground_state": {"method": "r²SCAN", "program": "dft", "energy_above_hull_meV_per_atom": 83, "magnetic_order": "antiferromagnetic"}, "notes_on_the_results": {"notes": ["By Löwdin's projections, Co's d orbitals hold 7.27 electrons, and dxy + dx²−y² − (dxz + dyz)/2 − dz² is +0.01, with z along the axis of Vzz. These counts move charge from anions to cations, so they compare only between sites with like neighbours, and to about 0.03 electron. A positive imbalance makes Vzz more positive, but uneven p orbitals, which aren't counted, often outweigh it.", "Where the asymmetry is near 1, Vzz's sign and axis say little.", "The remaining notes are on the crystal's structure and ground state.", "Without a U, the gap in r²SCAN of a compound with moments on an open d shell can be several times too narrow."]}, "run_times": {"this_property": ["r²SCAN single point with electric field gradients (52 atoms, 60 k-points, spin-polarised): 97 s on 16 vCPUs (AMD EPYC).", "r²SCAN single point (52 atoms, 60 k-points, spin-polarised): 2.5 min on 16 vCPUs (AMD EPYC).", "Together these used 67 vCPU-minutes."]}}